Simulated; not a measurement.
{"material": "LaScO₃/KTaO₃ on LaAl₀.₅Lu₀.₅O₃(001)", "family": "junctions of perovskite oxides", "design": {"substrate": "LaAl0.5Lu0.5O3", "face": "001", "first": "LaScO3", "second": "KTaO3"}, "junction": "LaScO₃/KTaO₃ on LaAl₀.₅Lu₀.₅O₃(001)", "structure": "perovskite", "substrate": "LaAl₀.₅Lu₀.₅O₃", "face": "(001)", "method": {"program": "dft", "version": "0.2.0 for most permittivities and relaxations of superlattices", "settings": "PAW at 520 eV. Each layer is relaxed in r²SCAN as a strained bulk crystal. Its band edges are those of a dielectric-dependent hybrid, which is PBE0 with its share of exact exchange set once to the inverse of the layer's electronic permittivity in r²SCAN. r²SCAN adds the shifts from a finer k-mesh and from spin–orbit coupling. The potentials at the atoms of an r²SCAN superlattice line up the two layers, whose middles are held while the interfaces relax, and the barriers are the mean of its two interfaces'."}, "check_against_measurements": {"summary": "The barrier for holes was compared with five measured junctions (Schafranek et al., 2011; Treske et al., 2015; Baniecki et al., 2017; Kim et al., 2019; Hoffmann et al., 2026), which are too few for a verdict. Two of the five are photoemission values that their authors think 0.3 and 0.4 eV too small, and two more junctions were left out since laboratories disagree. Its mean error was 0.58 eV in a value, more than the measured values' mean size of 0.34 eV, and 0.43 eV in a change between two junctions, which beats predicting no change (0.73 eV) only through one of the five. Two barriers calculated as 1.1 eV were measured as 0.16 and 0.30 eV, and one calculated as −0.54 eV as 0.15 eV. HSE06, which hadn't been chosen beforehand, did better on the same five, with 0.37 eV in a value and 0.16 eV in a change. The barrier for electrons did worse than predicting no change, with a mean error of 1.2 eV on six junctions, whose values were derived from valence offsets and gaps, or from tunnelling fits that their authors call underestimates (Kim et al., 2017 and 2019; Cho et al., 2021). Alloys and the gaps are unchecked.", "properties": {"barrier for holes": {"bar": "missed, with too few cases, an error in a change of 0.43 eV, against a bar of 0.35 and 0.73 for predicting no change, and an error in a value of 0.58 eV, against a bar of 0.17", "least_change_taken_as_resolved": "0.75 eV"}}, "failed": {"barrier for electrons": "an error in a change of 0.83 eV, against a bar of 0.13 and 0.27 for predicting no change"}}, "warnings": "An alloy is one small ordered cell, the interfaces are undoped, and the atoms don't vibrate. Whether a layer could be grown, or would relax its strain, separate or take another structure, is untested. Each bulk layer keeps a centre of inversion, so a ferroelectric is calculated unpolarised. The superlattice's free planes can polarise. In five junctions with a titanate, barring their moves in the plane changed the r²SCAN line-up by up to 0.05 eV. Relaxed in the DFT code's r²SCAN, eleven alloys' lattice constants lay from 0.1% below to 0.8% above the interpolated ones, so an alloy's strains can be out by that much. Two B cations in equal amounts are in rock-salt order, whose gap may be far from a random alloy's. The layers share an AO plane at one interface and a BO₂ plane at the other, and the barriers are the mean of the two. Those planes leave no charge even where the cations' valences differ, so any electron gas is left out.", "definitions": "The barrier for electrons is the second layer's conduction edge less the first's, and that for holes is the first's valence edge less the second's. Of the four methods, the last is the result, and the only one that the check against measurements speaks of. The substrate only sets the lattice in the plane. Strain is positive under tension, against a lattice that in an alloy is interpolated linearly between calculated ones.", "barriers_from_the_first_layer_into_the_second_eV": {"r²SCAN": {"electrons": -2.037, "holes": 0.186}, "HSE06": {"electrons": -2.413, "holes": 0.179}, "dielectric-dependent hybrid": {"electrons": -2.392, "holes": 0.115}, "that hybrid with spin–orbit coupling": {"electrons": -2.546, "holes": 0.122}}, "calculated_alignment": "staggered (type II)", "layers": [{"material": "LaScO₃", "is_an_ordered_model_of_an_alloy": false, "strains_along_the_cell_vectors_in_the_plane_percent": [-1.64, -1.64], "principal_strains_in_the_plane_percent": [-1.64, -1.64], "strain_along_the_growth_percent": 1.29, "mean_bonds_A": {"Sc–O": 2.09}, "mean_B_O_B_angles_degrees": {"in the plane": 148.6, "across the plane": 149.8}, "electronic_permittivity_r2scan": 4.65, "share_of_exact_exchange": 0.215, "orbitals_of_the_edges_r2scan": {"valence": {"O 2p": 0.959, "La 5p": 0.011, "La 5d": 0.019, "La 4f": 0.006}, "conduction": {"O 2p": 0.025, "Sc 3d": 0.632, "La 5d": 0.108, "La 4f": 0.234}}, "gap_eV": {"r²SCAN": 4.48, "HSE06": 5.815, "dielectric-dependent hybrid": 6.201, "that hybrid with spin–orbit coupling": 6.201}, "structure_before_relaxing_A": {"symbols": ["O", "O", "O", "O", "O", "O", "O", "O", "O", "O", "O", "O", "Sc", "Sc", "Sc", "Sc", "La", "La", "La", "La"], "cell": [[5.639, 0.0, 0.0], [0.0, 5.639, 0.0], [0.0, 0.0, 8.187816]], "positions": [[1.268775, 1.550725, -0.204713], [4.088275, 1.268775, 0.204713], [1.550725, 4.370225, -0.204713], [4.370225, 4.088275, 0.204713], [0.281926, 0.0, 2.046954], [2.537574, 2.8195, 2.046954], [1.268775, 1.550725, 4.298621], [4.088275, 1.268775, 3.889195], [1.550725, 4.370225, 4.298621], [4.370225, 4.088275, 3.889195], [-0.281926, 0.0, 6.140862], [3.101426, 2.8195, 6.140862], [0.0, 0.0, 0.0], [2.8195, 2.8195, 0.0], [0.0, 0.0, 4.093908], [2.8195, 2.8195, 4.093908], [2.8195, 0.0, 2.046954], [0.0, 2.8195, 2.046954], [2.8195, 0.0, 6.140862], [0.0, 2.8195, 6.140862]]}, "structure_after_relaxing_A": {"symbols": ["O", "O", "O", "O", "O", "O", "O", "O", "O", "O", "O", "O", "Sc", "Sc", "Sc", "Sc", "La", "La", "La", "La"], "cell": [[5.639, 0.0, 0.0], [0.0, 5.639, 0.0], [0.0, 0.0, 8.211919]], "positions": [[1.153567, 1.669789, 7.78604], [3.973067, 1.149711, 0.42588], [1.665933, 4.489289, 7.78604], [4.485433, 3.969211, 0.42588], [0.533209, 0.150475, 2.05298], [2.286291, 2.969975, 2.05298], [1.153567, 1.669789, 4.531839], [3.973067, 1.149711, 3.68008], [1.665933, 4.489289, 4.531839], [4.485433, 3.969211, 3.68008], [5.105791, -0.150475, 6.15894], [3.352709, 2.669025, 6.15894], [0.0, -0.0, -0.0], [2.8195, 2.8195, -0.0], [-0.0, -0.0, 4.10596], [2.8195, 2.8195, 4.10596], [2.879473, -0.21641, 2.05298], [-0.059973, 2.60309, 2.05298], [2.759527, 0.21641, 6.15894], [0.059973, 3.03591, 6.15894]]}}, {"material": "KTaO₃", "is_an_ordered_model_of_an_alloy": false, "strains_along_the_cell_vectors_in_the_plane_percent": [-0.07, -0.07], "principal_strains_in_the_plane_percent": [-0.07, -0.07], "strain_along_the_growth_percent": 0.02, "mean_bonds_A": {"Ta–O": 1.994}, "mean_B_O_B_angles_degrees": {"in the plane": 180.0, "across the plane": 179.9}, "electronic_permittivity_r2scan": 4.91, "share_of_exact_exchange": 0.204, "orbitals_of_the_edges_r2scan": {"valence": {"O 2p": 1.0}, "conduction": {"Ta 5d": 1.0}}, "gap_eV": {"r²SCAN": 2.628, "HSE06": 3.582, "dielectric-dependent hybrid": 3.924, "that hybrid with spin–orbit coupling": 3.777}, "structure_before_relaxing_A": {"symbols": ["O", "O", "O", "O", "O", "O", "O", "O", "O", "O", "O", "O", "Ta", "Ta", "Ta", "Ta", "K", "K", "K", "K"], "cell": [[5.639, 0.0, 0.0], [0.0, 5.639, 0.0], [0.0, 0.0, 7.983396]], "positions": [[1.268775, 1.550725, -0.199595], [4.088275, 1.268775, 0.199595], [1.550725, 4.370225, -0.199595], [4.370225, 4.088275, 0.199595], [0.281936, 0.0, 1.995849], [2.537564, 2.8195, 1.995849], [1.268775, 1.550725, 4.191293], [4.088275, 1.268775, 3.792103], [1.550725, 4.370225, 4.191293], [4.370225, 4.088275, 3.792103], [-0.281936, 0.0, 5.987547], [3.101436, 2.8195, 5.987547], [0.0, 0.0, 0.0], [2.8195, 2.8195, 0.0], [0.0, 0.0, 3.991698], [2.8195, 2.8195, 3.991698], [2.8195, 0.0, 1.995849], [0.0, 2.8195, 1.995849], [2.8195, 0.0, 5.987547], [0.0, 2.8195, 5.987547]]}, "structure_after_relaxing_A": {"symbols": ["O", "O", "O", "O", "O", "O", "O", "O", "O", "O", "O", "O", "Ta", "Ta", "Ta", "Ta", "K", "K", "K", "K"], "cell": [[5.639, 0.0, 0.0], [0.0, 5.639, 0.0], [0.0, 0.0, 7.9816]], "positions": [[1.409509, 1.410002, 7.981046], [4.229009, 1.409498, 0.000554], [1.409991, 4.229502, 7.981046], [4.229491, 4.228998, 0.000554], [0.000887, 7e-06, 1.9954], [2.818613, 2.819507, 1.9954], [1.409509, 1.410002, 3.991354], [4.229009, 1.409498, 3.990246], [1.409991, 4.229502, 3.991354], [4.229491, 4.228998, 3.990246], [5.638113, -7e-06, 5.9862], [2.820387, 2.819493, 5.9862], [0.0, 0.0, 0.0], [2.8195, 2.8195, 0.0], [0.0, 0.0, 3.9908], [2.8195, 2.8195, 3.9908], [2.819703, -0.000139, 1.9954], [-0.000203, 2.819361, 1.9954], [2.819297, 0.000139, 5.9862], [0.000203, 2.819639, 5.9862]]}}], "superlattice": {"thicknesses_A": {"KTaO₃": 21.9, "LaScO₃": 26.7}, "atoms_held": [1, 3, 6, 8, 11, 14, 17, 20, 23, 26, 29, 31, 34, 36, 39, 42, 45, 48, 51, 53, 56, 59, 63, 66, 70, 73, 76, 79, 82, 85, 89, 92, 95, 98, 102, 105, 108, 111, 115, 118], "structure_before_relaxing_A": {"symbols": ["O", "O", "O", "O", "O", "O", "O", "O", "O", "O", "O", "O", "O", "O", "O", "O", "O", "O", "O", "O", "O", "O", "O", "O", "O", "O", "O", "O", "O", "O", "O", "O", "O", "Ta", "Ta", "Ta", "Ta", "Ta", "Ta", "Ta", "Ta", "Ta", "Ta", "Ta", "K", "K", "K", "K", "K", "K", "K", "K", "K", "K", "K", "O", "O", "O", "O", "O", "O", "O", "O", "O", "O", "O", "O", "O", "O", "O", "O", "O", "O", "O", "O", "O", "O", "O", "O", "O", "O", "O", "O", "O", "O", "O", "O", "O", "O", "O", "O", "O", "O", "O", "Sc", "Sc", "Sc", "Sc", "Sc", "Sc", "Sc", "Sc", "Sc", "Sc", "Sc", "Sc", "Sc", "La", "La", "La", "La", "La", "La", "La", "La", "La", "La", "La", "La", "La"], "cell": [[5.639, 0.0, 0.0], [0.0, 5.639, 0.0], [0.0, 0.0, 48.638137]], "positions": [[1.409509, 1.410002, 48.637583], [1.409509, 1.410002, 7.981046], [1.409509, 1.410002, 15.962646], [4.229009, 1.409498, 7.982154], [4.229009, 1.409498, 15.963754], [1.409991, 4.229502, 48.637583], [1.409991, 4.229502, 7.981046], [1.409991, 4.229502, 15.962646], [4.229491, 4.228998, 7.982154], [4.229491, 4.228998, 15.963754], [0.000887, 7e-06, 1.9954], [0.000887, 7e-06, 9.977], [0.000887, 7e-06, 17.9586], [2.818613, 2.819507, 1.9954], [2.818613, 2.819507, 9.977], [2.818613, 2.819507, 17.9586], [1.409509, 1.410002, 3.991354], [1.409509, 1.410002, 11.972954], [1.409509, 1.410002, 19.954554], [4.229009, 1.409498, 3.990246], [4.229009, 1.409498, 11.971846], [4.229009, 1.409498, 19.953446], [1.409991, 4.229502, 3.991354], [1.409991, 4.229502, 11.972954], [1.409991, 4.229502, 19.954554], [4.229491, 4.228998, 3.990246], [4.229491, 4.228998, 11.971846], [4.229491, 4.228998, 19.953446], [5.638113, 5.638993, 5.9862], [5.638113, 5.638993, 13.9678], [2.820387, 2.819493, 5.9862], [2.820387, 2.819493, 13.9678], [2.820387, 2.819493, 21.9494], [0.0, 0.0, 0.0], [0.0, 0.0, 7.9816], [0.0, 0.0, 15.9632], [2.8195, 2.8195, 7.9816], [2.8195, 2.8195, 15.9632], [0.0, 0.0, 3.9908], [0.0, 0.0, 11.9724], [0.0, 0.0, 19.954], [2.8195, 2.8195, 3.9908], [2.8195, 2.8195, 11.9724], [2.8195, 2.8195, 19.954], [2.819703, 5.638861, 1.9954], [2.819703, 5.638861, 9.977], [2.819703, 5.638861, 17.9586], [5.638797, 2.819361, 1.9954], [5.638797, 2.819361, 9.977], [5.638797, 2.819361, 17.9586], [2.819297, 0.000139, 5.9862], [2.819297, 0.000139, 13.9678], [0.000203, 2.819639, 5.9862], [0.000203, 2.819639, 13.9678], [0.000203, 2.819639, 21.9494], [1.153567, 1.669789, 23.5765], [1.153567, 1.669789, 31.788419], [1.153567, 1.669789, 40.000338], [3.973067, 1.149711, 24.428259], [3.973067, 1.149711, 32.640178], [3.973067, 1.149711, 40.852097], [3.973067, 1.149711, 0.42588], [1.665933, 4.489289, 23.5765], [1.665933, 4.489289, 31.788419], [1.665933, 4.489289, 40.000338], [4.485433, 3.969211, 24.428259], [4.485433, 3.969211, 32.640178], [4.485433, 3.969211, 40.852097], [4.485433, 3.969211, 0.42588], [0.533209, 0.150475, 26.055359], [0.533209, 0.150475, 34.267278], [0.533209, 0.150475, 42.479197], [2.286291, 2.969975, 26.055359], [2.286291, 2.969975, 34.267278], [2.286291, 2.969975, 42.479197], [1.153567, 1.669789, 28.534218], [1.153567, 1.669789, 36.746137], [1.153567, 1.669789, 44.958056], [3.973067, 1.149711, 27.682459], [3.973067, 1.149711, 35.894378], [3.973067, 1.149711, 44.106297], [1.665933, 4.489289, 28.534218], [1.665933, 4.489289, 36.746137], [1.665933, 4.489289, 44.958056], [4.485433, 3.969211, 27.682459], [4.485433, 3.969211, 35.894378], [4.485433, 3.969211, 44.106297], [5.105791, 5.488525, 21.9494], [5.105791, 5.488525, 30.161319], [5.105791, 5.488525, 38.373238], [5.105791, 5.488525, 46.585157], [3.352709, 2.669025, 30.161319], [3.352709, 2.669025, 38.373238], [3.352709, 2.669025, 46.585157], [0.0, 0.0, 24.002379], [0.0, 0.0, 32.214298], [0.0, 0.0, 40.426217], [2.8195, 2.8195, 24.002379], [2.8195, 2.8195, 32.214298], [2.8195, 2.8195, 40.426217], [2.8195, 2.8195, -0.0], [0.0, 0.0, 28.108339], [0.0, 0.0, 36.320258], [0.0, 0.0, 44.532177], [2.8195, 2.8195, 28.108339], [2.8195, 2.8195, 36.320258], [2.8195, 2.8195, 44.532177], [2.879473, 5.42259, 26.055359], [2.879473, 5.42259, 34.267278], [2.879473, 5.42259, 42.479197], [5.579027, 2.60309, 26.055359], [5.579027, 2.60309, 34.267278], [5.579027, 2.60309, 42.479197], [2.759527, 0.21641, 21.9494], [2.759527, 0.21641, 30.161319], [2.759527, 0.21641, 38.373238], [2.759527, 0.21641, 46.585157], [0.059973, 3.03591, 30.161319], [0.059973, 3.03591, 38.373238], [0.059973, 3.03591, 46.585157]]}, "structure_after_relaxing_A": {"symbols": ["O", "O", "O", "O", "O", "O", "O", "O", "O", "O", "O", "O", "O", "O", "O", "O", "O", "O", "O", "O", "O", "O", "O", "O", "O", "O", "O", "O", "O", "O", "O", "O", "O", "Ta", "Ta", "Ta", "Ta", "Ta", "Ta", "Ta", "Ta", "Ta", "Ta", "Ta", "K", "K", "K", "K", "K", "K", "K", "K", "K", "K", "K", "O", "O", "O", "O", "O", "O", "O", "O", "O", "O", "O", "O", "O", "O", "O", "O", "O", "O", "O", "O", "O", "O", "O", "O", "O", "O", "O", "O", "O", "O", "O", "O", "O", "O", "O", "O", "O", "O", "O", "Sc", "Sc", "Sc", "Sc", "Sc", "Sc", "Sc", "Sc", "Sc", "Sc", "Sc", "Sc", "Sc", "La", "La", "La", "La", "La", "La", "La", "La", "La", "La", "La", "La", "La"], "cell": [[5.639, 0.0, 0.0], [0.0, 5.639, 0.0], [0.0, 0.0, 48.638137]], "positions": [[1.263537, 1.47322, 48.192729], [1.409509, 1.410002, 7.981046], [1.403078, 1.409116, 15.942709], [4.229009, 1.409498, 7.982154], [4.224688, 1.410335, 15.981776], [1.467591, 4.38899, 48.184141], [1.409991, 4.229502, 7.981046], [1.402831, 4.227866, 15.942678], [4.229491, 4.228998, 7.982154], [4.222371, 4.228832, 15.982414], [0.132056, 0.009363, 1.946958], [0.000887, 7e-06, 9.977], [0.055972, -0.003112, 17.955762], [2.719852, 2.827142, 2.053496], [2.818613, 2.819507, 9.977], [2.740122, 2.815819, 17.95307], [1.408144, 1.399952, 4.030464], [1.409509, 1.410002, 11.972954], [1.432009, 1.379617, 20.100788], [4.241846, 1.402608, 3.95647], [4.229009, 1.409498, 11.971846], [4.20131, 1.389432, 19.853897], [1.403335, 4.236389, 4.031053], [1.409991, 4.229502, 11.972954], [1.451869, 4.282092, 20.100016], [4.241548, 4.239026, 3.956796], [4.229491, 4.228998, 11.971846], [4.227827, 4.231495, 19.860972], [5.623444, 5.639828, 5.984981], [5.638113, 5.638993, 13.9678], [2.834976, 2.820499, 6.004672], [2.820387, 2.819493, 13.9678], [3.025861, 2.737999, 21.870432], [-0.045531, 0.020054, 0.018142], [0.0, 0.0, 7.9816], [0.005014, 0.017983, 15.958865], [2.8195, 2.8195, 7.9816], [2.814842, 2.837746, 15.957748], [0.021585, -0.00177, 4.025539], [0.0, 0.0, 11.9724], [-0.031489, 0.065526, 19.963771], [2.82303, 2.817319, 3.95824], [2.8195, 2.8195, 11.9724], [2.834019, 2.901441, 19.959883], [2.840593, 5.632658, 2.006856], [2.819703, 5.638861, 9.977], [2.809843, 5.664546, 17.92831], [5.621897, 2.813613, 2.006234], [5.638797, 2.819361, 9.977], [5.635601, 2.839569, 17.939077], [2.827399, 0.000424, 5.991119], [2.819297, 0.000139, 13.9678], [0.000155, 2.820183, 5.990912], [0.000203, 2.819639, 13.9678], [0.02582, 2.899727, 22.040748], [1.310338, 1.53996, 23.762744], [1.153567, 1.669789, 31.788419], [1.151408, 1.670972, 40.0027], [4.02456, 1.132564, 24.280075], [3.973067, 1.149711, 32.640178], [3.971299, 1.150717, 40.851972], [4.153228, 1.267747, -0.008898], [1.798752, 4.544909, 23.706219], [1.665933, 4.489289, 31.788419], [1.665134, 4.491262, 40.000811], [4.488996, 3.987338, 24.481179], [4.485433, 3.969211, 32.640178], [4.483995, 3.970324, 40.853629], [4.398528, 4.142561, -0.016347], [0.518858, 0.116161, 26.083747], [0.533209, 0.150475, 34.267278], [0.519045, 0.148062, 42.464914], [2.3194, 2.967253, 26.077598], [2.286291, 2.969975, 34.267278], [2.291991, 2.970587, 42.461592], [1.1683, 1.666489, 28.535075], [1.153567, 1.669789, 36.746137], [1.09841, 1.711701, 44.889635], [3.987105, 1.148612, 27.673084], [3.973067, 1.149711, 35.894378], [3.934997, 1.10859, 44.144573], [1.680076, 4.486483, 28.544383], [1.665933, 4.489289, 36.746137], [1.712434, 4.538284, 44.888683], [4.51262, 3.951954, 27.703528], [4.485433, 3.969211, 35.894378], [4.520419, 3.929014, 44.158782], [5.336067, 5.620267, 21.884179], [5.108697, 5.489785, 30.168239], [5.105791, 5.488525, 38.373238], [5.222517, 5.560889, 46.560433], [3.361099, 2.66454, 30.169531], [3.352709, 2.669025, 38.373238], [3.24359, 2.700729, 46.53131], [0.072139, -0.045505, 24.044407], [0.0, 0.0, 32.214298], [-0.005417, 0.000159, 40.415005], [2.819022, 2.818229, 24.052493], [2.8195, 2.8195, 32.214298], [2.821094, 2.819883, 40.416054], [2.821048, 2.853588, -0.010461], [0.007557, -0.006013, 28.117234], [0.0, 0.0, 36.320258], [0.018362, -0.008856, 44.501233], [2.840921, 2.822548, 28.119564], [2.8195, 2.8195, 36.320258], [2.792072, 2.813424, 44.508562], [2.895619, 5.438862, 26.030566], [2.879473, 5.42259, 34.267278], [2.870042, 5.418743, 42.471687], [5.612526, 2.598069, 26.056039], [5.579027, 2.60309, 34.267278], [5.581166, 2.598668, 42.474746], [2.804294, 0.210771, 22.145772], [2.76304, 0.216292, 30.162327], [2.759527, 0.21641, 38.373238], [2.798755, 0.175961, 46.557484], [0.067878, 3.03521, 30.15456], [0.059973, 3.03591, 38.373238], [-0.022314, 2.967888, 46.565429]]}}, "run_times": ["r²SCAN relaxation of a strained layer in the DFT code, 4 runs (20 atoms): 43 to 122 s each on 16 vCPUs (Intel Xeon).", "r²SCAN bands and permittivity of a strained layer in the DFT code, 2 runs (20 atoms): 125 to 148 s each on 16 vCPUs (Intel Xeon).", "r²SCAN, HSE06, dielectric-dependent hybrid and spin–orbit levels of a strained layer in the DFT code, 2 runs (20 atoms): 79 to 114 s each on 16 vCPUs (AMD EPYC).", "r²SCAN relaxation of the superlattice (120 atoms): 468 s on 16 vCPUs (Intel Xeon)."]}